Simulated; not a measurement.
{"formula": "Zn2Sn2As3N", "space_group": "C2", "property": "Seebeck coefficient against doping and temperature", "of": {"carriers": "holes"}, "method": {"name": "Boltzmann equation at a constant relaxation time, on HSE06's bands with spin–orbit coupling, as our own script fitted them to its levels and r²SCAN's", "program": "The DFT code and BoltzTraP2 26.3.1", "known_error": "In our tests on five undoped semimetals at 300 K, it had the wrong sign in two, and missed the measured coefficients by 8 to 79 μV/K, while it gave another, Fe₂VAl, a false gap of about 1 eV. In later tests with the DFT code on ScAs and WSi₂, whose bands overlap by over 1 eV, it had the right signs, and missed their small coefficients by up to 7 μV/K. In our tests on 16 doped crystals with gaps under 1 eV in r²SCAN, it missed 66 measured coefficients by 20 μV/K in the median, and nine in ten by under 70."}, "notes": ["BoltzTraP2 interpolated the bands from 606 k-points that symmetry leaves distinct, and misses further points near the edges by about 4 meV.", "The undoped values hang on the gap, and the coefficient above all on the assumption that electrons and holes have the same relaxation time. At 300 K they hold only for a perfect crystal, since a real one's defects can outnumber so few carriers.", "Each mass is that of one parabolic band with as many holes and the same conductivity or Seebeck coefficient. Those are of the holes alone, and count the undoped crystal's own among them.", "The values without an axis are for grains of all orientations side by side. In so low a symmetry the axes are the conductivity's principal ones, which are found anew at each doping and temperature.", "While one sign of carrier conducts, the coefficient depends on how the relaxation time changes with energy, and not on its length. The second set of values has scattering in proportion to the density of states, which in doped crystals missed measurements by more, nearly always falling short, and sometimes had the wrong sign.", "Doping only moves the Fermi level in the static crystal's bands, which is crude at 10²¹ per cm³. Phonon drag and polarons are left out, and whether the crystal can be so doped or so heated isn't calculated."], "caution": "Some of these results are doubtful; see the notes after them.", "structure": {"cell": {"a": 12.356, "b": 5.621, "c": 5.576, "beta": 116.45}, "sites": [["Zn", "4c", 0.1066, 0, 0.8103], ["Sn", "4c", 0.1169, 0.4271, 0.3949], ["As", "2a", 0, 0.7284, 0], ["As", "4c", 0.2488, 0.7098, 0.7829], ["N", "2b", 0, 0.2142, 0.5]], "relaxed_in": "r²SCAN", "starting_structure": "a calculated one from the Open Quantum Materials Database"}, "values": {"net_doping_per_cm3": [1e+18, 1e+19, 1e+20, 1e+21], "seebeck_coefficient_microvolt_per_K": {"300 K": [412, 232, 99, 50], "600 K": [72, 342, 187, 93], "900 K": [-85, 210, 256, 128]}, "seebeck_coefficient_with_scattering_by_density_of_states_microvolt_per_K": {"300 K": [294, 132, 35, 9], "600 K": [-269, -29, 82, 19], "900 K": [-152, -213, 13, 32]}, "seebeck_coefficient_by_axis_microvolt_per_K": {"best conducting": {"300 K": [410, 227, 90, 37], "600 K": [154, 330, 168, 73], "900 K": [-46, 239, 231, 105]}, "second": {"300 K": [424, 249, 124, 60], "600 K": [3, 372, 222, 108], "900 K": [-100, 205, 290, 143]}, "third": {"300 K": [415, 248, 142, 75], "600 K": [-161, 377, 263, 132], "900 K": [-167, 85, 331, 170]}}, "conductivity_over_relaxation_time_1e18_per_ohm_m_s": {"300 K": [0.092, 0.85, 6.3, 39], "600 K": [0.16, 0.64, 5.4, 38], "900 K": [0.81, 0.77, 4.7, 36]}, "conductivity_over_relaxation_time_by_axis_1e18_per_ohm_m_s": {"best conducting": {"300 K": [0.22, 2.0, 14, 64], "600 K": [0.3, 1.4, 11, 62], "900 K": [1.3, 1.4, 9.1, 57]}, "second": {"300 K": [0.045, 0.42, 3.8, 37], "600 K": [0.12, 0.39, 3.7, 37], "900 K": [0.69, 0.6, 3.7, 35]}, "third": {"300 K": [0.012, 0.11, 0.98, 16], "600 K": [0.068, 0.12, 1.2, 17], "900 K": [0.48, 0.3, 1.4, 17]}}, "undoped_seebeck_coefficient_microvolt_per_K": {"300 K": -287, "600 K": -157, "900 K": -112}, "undoped_seebeck_coefficient_with_scattering_by_density_of_states_microvolt_per_K": {"300 K": -452, "600 K": -215, "900 K": -140}, "undoped_seebeck_coefficient_by_axis_microvolt_per_K": {"best conducting": {"300 K": -181, "600 K": -107, "900 K": -79}, "second": {"300 K": -376, "600 K": -188, "900 K": -124}, "third": {"300 K": -457, "600 K": -247, "900 K": -176}}, "undoped_conductivity_over_relaxation_time_1e18_per_ohm_m_s": {"300 K": 0.0061, "600 K": 0.22, "900 K": 0.9}, "undoped_conductivity_over_relaxation_time_by_axis_1e18_per_ohm_m_s": {"best conducting": {"300 K": 0.0097, "600 K": 0.35, "900 K": 1.4}, "second": {"300 K": 0.0053, "600 K": 0.19, "900 K": 0.77}, "third": {"300 K": 0.0033, "600 K": 0.13, "900 K": 0.55}}, "undoped_carriers_of_each_sign_per_cm3": {"300 K": 1.1e+16, "600 K": 4.9e+17, "900 K": 2.5e+18}, "fermi_level_below_the_valence_band_top_eV": {"300 K": [-0.06, 0.01, 0.11, 0.32], "600 K": [-0.18, -0.07, 0.07, 0.3], "900 K": [-0.27, -0.17, 0.01, 0.27]}, "conductivity_mass_in_electron_masses": {"300 K": [0.31, 0.33, 0.45, 0.72], "600 K": [0.44, 0.45, 0.52, 0.73], "900 K": [0.56, 0.56, 0.6, 0.78]}, "seebeck_mass_in_electron_masses": {"300 K": [0.53, 0.58, 0.77, 1.7], "600 K": [0.78, 0.8, 0.93, 1.6], "900 K": [1.0, 1.0, 1.1, 1.6]}, "highest_power_factor_over_relaxation_time_1e10_W_per_m_K2_s": {"300 K": 9.8, "600 K": 33, "900 K": 59}, "doping_at_that_power_factor_per_cm3": {"300 K": 1e+21, "600 K": 1e+21, "900 K": 1e+21}, "seebeck_coefficient_at_that_power_factor_microvolt_per_K": {"300 K": 50, "600 K": 93, "900 K": 128}, "with_a_coefficient_of_at_least_100_microvolt_per_K": {"highest_power_factor_over_relaxation_time_1e10_W_per_m_K2_s": {"300 K": 6.4, "600 K": 31}, "doping_at_that_power_factor_per_cm3": {"300 K": 7e+19, "600 K": 8e+20}, "seebeck_coefficient_at_that_power_factor_microvolt_per_K": {"300 K": 119, "600 K": 101}}, "gap_of_these_bands_eV": 0.27}, "ground_state": {"method": "r²SCAN", "program": "dft", "energy_above_hull_meV_per_atom": 92, "magnetic_order": "none"}, "notes_on_the_results": {"notes": ["The bands are r²SCAN's, corrected by a fit to HSE06's own levels at 58 k-points. Near the edges the fit misses a point that is left out of it by about 8 meV, on average.", "The bands have a gap of 0.27 eV, against a gap of 0.02 eV in r²SCAN with spin–orbit coupling. HSE06 was made self-consistent on a thin k-mesh, which can widen a narrow gap by about 0.05 eV.", "Within 0.3 eV of their top, the valence bands have maxima at a point near k = (0.03, 0, 0.07) (2 valleys, in one spin–orbit branch) and at a point near k = (0.03, 0, 0.01) (2 valleys, in one spin–orbit branch, 0.18 eV lower). Here k is in the reciprocal axes of the conventional cell. Near the valence band's top the fit misses one of HSE06's own levels by 32 meV, so a valley there may be only the fit's, and the holes' masses and coefficients may be well off. Valleys with a barrier of under 15 meV between them count as one. Where the coupling parts the spins, a valley that is named for a point may lie beside it.", "If the real crystal has a gap, even HSE06 may leave it too narrow or closed, since the structure was relaxed without one, which can move the bonds that set it.", "The undoped crystal's own electrons and holes change the coefficient by 10 μV/K or more up to 10¹⁹ per cm³ at 600 K and up to 10¹⁹ at 900 K, and the second set's often at heavier doping and lower temperature too. Those values, of which some even have their sign reversed, hang on the gap, and on giving electrons and holes the same relaxation time.", "The highest power factor is sought among the dopings of 10¹⁷ to 10²¹ per cm³ that give the coefficient the carriers' own sign, and leave the Fermi level within 0.5 eV of the gap. At 300, 600 and 900 K it is still rising at one of those limits. At 300 and 600 K its coefficient is under 100 μV/K in size, so the carriers' own conduction of heat would leave a poor thermoelectric.", "The remaining notes are on the crystal's structure and ground state.", "The ground state's bands, in r²SCAN, touch or overlap only slightly, and that functional can close a real gap."]}, "run_times": {"this_property": ["r²SCAN+SOC single point with band energies, 9 runs (8 atoms, 336 k-points): from 28 s (bands at 9 k-points) to 47 s (bands at 95 k-points) on 16 vCPUs (AMD EPYC), summing to 6.0 min.", "Gaussian-process model of a hybrid's correction to the bands, 4 runs: 3 to 4 s each on 4 vCPUs (Intel Xeon), summing to 14 s.", "HSE06+SOC single point with band energies, 3 runs (8 atoms, 24 k-points, light settings): from 79 s (bands at 15 k-points) to 2.2 min (bands at 19 k-points) on 16 vCPUs (AMD EPYC), summing to 5.0 min.", "BoltzTraP2, band interpolation and Boltzmann transport (8 atoms, 8 bands, 606 irreducible k-points): 27 s on 4 vCPUs (Intel Xeon).", "BoltzTraP2, band interpolation and search for valleys (8 atoms, 8 bands, 606 irreducible k-points): 23 s on 4 vCPUs (Intel Xeon).", "Together these used 3.0 vCPU-hours."]}}